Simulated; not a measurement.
{"formula": "La2CuRuO6", "space_group": "P-1", "property": "altermagnetism and spin splitting", "method": {"name": "r²SCAN+U (U = 3 eV on Cu)", "program": "dft", "known_error": "Its classing of a given order agreed with a second analysis for all 137 antiferromagnets in our tests, so it is as sure as the calculated order and structure."}, "notes": ["In the calculated order, spins are opposed in half of the Cu–Ru pairs at 3.86 Å and in all at 4.19 Å. The real crystal's pattern can be another.", "The remaining notes are on the crystal's structure and ground state.", "r²SCAN+U can choose the wrong magnetic order, or give one to a crystal that really has none.", "Where Cu is beyond divalent, the gap and the moments can be false: r²SCAN with a U gave both to LaCuO₃, whose films are paramagnetic metals (Wang et al., arXiv:2504.07369, 2025)."], "caution": "The crystal's structure or ground state is in some doubt; see the notes after the results.", "values": {"is_altermagnet": false, "largest_spin_moment_within_a_sphere_μB": 1.16}, "structure": {"cell": {"a": 5.396, "b": 5.53, "c": 5.633, "alpha": 119.3, "beta": 116.95, "gamma": 90.16}, "sites": [["La", "2i", 0.2485, 0.7403, 0.5009], ["Cu", "1a", 0, 0, 0], ["Ru", "1e", 0.5, 0.5, 0], ["O", "2i", 0.1786, 0.6809, 0.8906], ["O", "2i", 0.2669, 0.1769, 0.5336], ["O", "2i", 0.3212, 0.2922, 0.1065]], "relaxed_in": "r²SCAN+U (U = 3 eV on Cu)", "starting_structure": "a calculated one from the Alexandria database"}, "ground_state": {"method": "r²SCAN+U", "program": "dft", "energy_above_hull_meV_per_atom": 34, "magnetic_order": "antiferromagnetic"}, "notes_on_the_results": {"notes": ["It isn't an altermagnet, since a translation takes one spin's atoms to the other's, which makes the two spins' bands the same at every k-point. None of the orders that were searched is one.", "The remaining notes are on the crystal's structure and ground state.", "The crystal's relaxation began in space group C2/m with 10 atoms in the primitive cell, and didn't keep that symmetry.", "Against the structure on which the magnetic orders were first compared, the lowest one's relaxation strains the crystal by up to 1.9% and shifts atoms by up to 0.12 Å.", "The crystal has moments on Ru, which has no U, and in our tests on such compounds the gap in r²SCAN+U was typically a third of HSE06's.", "The ground state leaves out spin–orbit coupling, which is strong on Ru, and can change or remove the moments, and with them the order and any gap."]}}